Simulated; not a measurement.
{"formula": "Ti7TaN8", "space_group": "Fm-3m", "property": "dilute substitutional solute", "of": {"solute": "Pt"}, "method": {"name": "r²SCAN supercell, relaxed in a fixed cell and corrected for its strain", "program": "dft", "known_error": "In pure non-magnetic metals, plain r²SCAN missed 22 measured heats of solution by 0.13 eV on average and up to 0.5, 32 changes of volume by 0.6 Å³ and up to 3.8, with transition metals' the worst, and 18 bindings with a vacancy by 0.07 eV and up to 0.2, and all three heats at saturation were 0.3 to 0.7 eV too high; no compound was checked."}, "notes": ["One atom of Pt took the place of one of N or Ta or Ti in a supercell of 96 atoms that repeats every 10.4 Å, and the atoms were relaxed in the fixed cell. Each of five unlike sites was calculated.", "No site between the atoms was calculated. Each relaxation kept its starting symmetry, so a lower form with less would have been missed. Zero-point motion and the entropy of vibrations are left out.", "An element's sites are numbered in the order in which the structure lists them.", "The values leave out spin–orbit coupling."], "caution": "Some of these results are doubtful; see the notes after them.", "values": {"replaces": "N", "site": ["N", "8c", 0.25, 0.25, 0.25], "heat_of_solution_from_its_element_eV": 3.94, "chemical_potential_of_the_replaced_atom_for_that_heat_from_its_element_eV": -2.33, "heat_of_solution_at_saturation_eV": 4.97, "change_of_volume_Å3_per_solute_atom": 15.1}, "structure": {"cell": {"a": 8.513}, "sites": [["Ti", "4a", 0, 0, 0], ["Ti", "24d", 0, 0.25, 0.25], ["Ta", "4b", 0.5, 0.5, 0.5], ["N", "8c", 0.25, 0.25, 0.25], ["N", "24e", 0.2483, 0, 0]], "relaxed_in": "r²SCAN", "starting_structure": "an ordered model of a disordered alloy, made by putting other elements into a structure from the Materials Project or the Crystallography Open Database and relaxing it with the learned potential PET-OMat"}, "ground_state": {"method": "r²SCAN", "program": "dft", "energy_above_hull_meV_per_atom": 30, "magnetic_order": "none"}, "notes_on_the_results": {"notes": ["Its heat of solution on N1 is 3.94 eV, counted from fcc Pt (space group Fm-3m). That is for the growth of the host that favours the solute most, with a chemical potential, counted from the element at 0 K, of −2.33 eV for N, in equilibrium with solid TiN from the Materials Project and solid Ta₂N from the Materials Project. It would be 4.47 eV on N2, 4.49 eV on Ta, 4.92 eV on Ti2 and 5.43 eV on Ti1, in the growth that favours each. So those differences aren't site preferences. In a growth in which the host is poorest in N, the Pt prefers the site of N1 to that of Ta by 1.73 eV. In a growth in which the host is poorest in Ta, the Pt prefers the site of Ta to that of Ti2 by 0.42 eV. In a growth in which the host is poorest in Ti, the Pt prefers the site of Ta to that of Ti2 by 0.42 eV. At saturation the heat on N1 is 4.97 eV, with chemical potentials, counted from the elements at 0 K, of −1.03 eV for Pt and −2.33 eV for N, in equilibrium with solid TiN from the Materials Project, solid Ta₂N from the Materials Project and solid TaPt₂ from the Materials Project. The higher that is, the less dissolves. The host lies 30 meV per atom above its competing phases, which set the chemical potentials. Its own atoms' are on average that much higher, and one element's may be several times that, which would shift the heats.", "Relaxing moves the nearest atoms: 6 Ti by 0.25 Å outwards on average. By the cell's stress and the host's bulk modulus, each atom of Pt would swell the crystal by 15.1 Å³, or 156% of a mean atom's volume. For the fixed cell's strain, 0.15 eV has been taken off its energy there. For so large a misfit, larger cells changed the heats by up to 0.2 eV in our tests. The Pt has next to no moment."]}, "run_times": {"this_property": ["Choice of a supercell: 6 s on 16 vCPUs (AMD EPYC).", "r²SCAN single point, 3 runs (16 atoms, 1,080 k-points): 57 to 68 s each on 4 vCPUs (AMD EPYC), summing to 3.2 min.", "r²SCAN single point, 10 runs (96 atoms): from 1.8 min (3×3×3 k-mesh, spin-polarised) to 5.7 min (180 k-points) on 16 vCPUs, summing to 33 min.", "r²SCAN relaxation in a fixed cell, 10 runs (96 atoms, 3×3×3 k-mesh): from 54 s to 2.7 min (both of those: 5 steps) on 16 vCPUs (AMD EPYC), summing to 17 min.", "Together these used 14 vCPU-hours.", "Its runs, timed or not, include those on the perfect crystal, but not any shared ones behind its elements' energies and its competing phases."]}}